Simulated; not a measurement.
{"fragment": "SiH4", "formula": "SiH4", "covered_by": "(EtCp)*, 3 in the cell, or 1.9 a nm²", "abbreviations": {"EtCp": "ethylcyclopentadienyl, C7H9"}, "face": "NiSi(111)", "about": "Part of a network of reactions for the thermal atomic layer deposition of NiSi on itself. The slab was cut from the crystal at rev-vdW-DF2's lattice (a = 5.156, b = 3.364, c = 5.600 Å), and is 8.2 Å thick, with its lowest 57% of atoms held and Ni and Si outermost. In rev-vdW-DF2 it had the lowest surface energy, by only 1 to 3%, of 39 endings of 9 low-index faces that aren't polar, each in its smallest cell, at chemical potentials midway between those of the film's equilibria with its two neighbouring solids. In rev-vdW-DF2's tests of this slab with Cl, CO and an adatom, a finer k-mesh than the energies' moved an energy of adsorption by up to 0.01 eV (0.8%), a wider cell (where the site was the same) by 0.009 eV (0.7%), and more held layers by 0.03 eV (2.3%), where the percentages are of those energies' mean size.", "method": "Plane-wave PAW DFT in our DFT code. rev-vdW-DF2 made the structures and vibrations, from starts that learned potentials proposed, and r²SCAN+rVV10, optB88-vdW and RPBE are single points on those structures. optB88-vdW is close kin to rev-vdW-DF2, so their agreement shows little. RPBE has no dispersion, so it binds large fragments too weakly, to the slab and to each other. A star marks what is adsorbed. Energies are electronic, with no zero-point energy unless they say so. PET-MAD ran with D3 dispersion. The slab is Ni56Si64, with its lowest 68 atoms held, in a cell of 1.54 nm² by 27.5 Å, with a dipole correction. Its k-mesh is 2×2 shifted for structures and 3×3 shifted for energies, which are extrapolated from a Gaussian smearing of 0.2 eV. Each energy had a search for lower electronic states. rev-vdW-DF2's also tested for a magnet, and the other methods have spin only where it found one. In a bond or a structure the slab's atoms are marked (s) and the layer's (l), and z is from the slab's highest atom under the layer alone. Atoms count as bonded within 1.22 times the sum of their covalent radii plus 0.1 Å, and hollows of different stacking aren't told apart. Wavenumbers are with the slab held still, so by the reduced mass the stretch of a bond to one of its atoms is too low, by up to about half where that atom is much the lighter. The layer is held still too, so the stretch of a heavy atom's bond to one of its light atoms can be several times too low. The layer's copies are spectators, and whatever the equation names is added to them. Every structure has that same count, which stay whole on the slab but are arranged anew, and its energy is taken against the layer alone, as its own search arranged it, which needn't be the lowest way. What is added can squeeze the spectators into the rest of a small cell, which can cost more than on a wide face at this coverage. Only a metal atom that is added, bare or in a complex, may bond to spectators, and not if one of its ligands is their like. Any other bond to one counts as another species, and so as another step. Whether such a layer would form, or last at a process's temperature, isn't tested here.", "the_layer_alone_in_rev-vdW-DF2": {"copies_by_their_bonds": {"C to 1 Si (×3)": 3}}, "known_errors": ["Against 9 binding energies of H, O and small molecules on Ru, Rh and Ir, derived from measurements, the mean absolute error was 0.33 eV (29% of the mean size) in rev-vdW-DF2, 0.49 (43%) in r²SCAN+rVV10, 0.33 (29%) in optB88-vdW and 0.29 (25%) in RPBE. In rev-vdW-DF2, all of them were too strong. RPBE's error is mostly that of NH₃ and two alkanes, which it binds too weakly or not at all. In rev-vdW-DF2, 7 differences between them of over 0.2 eV (0.61 on average) were 25% off, and 100% had the right sign. So rev-vdW-DF2 missed our pass mark (0.2 eV and 25%, with differences under 50% off and 85% right in sign). Trends between faces are barely tested. No measured case had a halogen, a precursor or a large ligand, or was on Mo or a compound.", "That check is of clean faces. Among spectators only two values were checked, water's binding among O on Ru and CO's barrier to burning among O on Rh (with 0.44 of a layer, against the measured 0.5), and the mean absolute error was 0.18 eV (20% of the mean size) in rev-vdW-DF2, 0.33 (37%) in r²SCAN+rVV10, 0.18 (21%) in optB88-vdW and 0.27 (30%) in RPBE. These are too few for a pass.", "A lower arrangement may exist. A fragment that is no step's reactant has seldom had such a start.", "Of 161 random states and tops on covered faces, a search twice as long from another seed found one lower by over 0.1 eV for 29 (18%), by 1.12 eV at most, and only a higher one for 25. It found one for 1 of the 2 that had none.", "In 14 random cases with no spin in the narrower cells, VASP's r²SCAN+rVV10 gave the saddles' heights over their two ends within 0.008 eV of this program's on average (1.0% of their mean size), and 0.04 eV at worst."], "search": "The learned potential PET-MAD relaxed 56 starts, and then 48 changes to the lowest. The starts brought the free molecule down onto the layer or into a hole in it, or took its poses from the clean face, so a lower form may lie behind a barrier. Some were set aside, as it broke up (4 starts). Another learned potential relaxed the lowest again. DFT relaxed 5 of the proposed structures.", "reaction": "SiH4(g) → SiH4*", "its_energy_eV": {"covered": {"rev-vdW-DF2": -0.3, "r²SCAN+rVV10": -0.28, "optB88-vdW": -0.38, "RPBE": 0.12, "range": "0.50 eV, 185% of their mean size (0.10 eV without RPBE)", "signs": "differ, but only by RPBE's"}, "clean": {"rev-vdW-DF2": -0.27, "r²SCAN+rVV10": -0.28, "optB88-vdW": -0.31, "RPBE": 0.13}}, "rise_from_the_clean_face_eV": {"rev-vdW-DF2": -0.03, "r²SCAN+rVV10": 0.0, "optB88-vdW": -0.07, "RPBE": -0.01, "range": "0.07 eV, of values near zero (0.07 eV without RPBE)", "signs": "too near zero to tell"}, "in_rev-vdW-DF2": {"bonded": "it lies clear of the slab", "bonded_on_the_clean_face": "no bond to the slab", "bonds_to_the_slab_Å": "none, and the nearest contact is 3.36 Å", "own_bonds_Å": {"Si1–H2": 1.49, "Si1–H3": 1.49, "Si1–H4": 1.49, "Si1–H5": 1.5}, "bader_charge_e": -0.02, "bader_charges_e": {"Si1": 2.61, "H2": -0.66, "H3": -0.66, "H4": -0.66, "H5": -0.66}, "work_function_eV": {"the_layer_alone": 3.83, "with_it": 3.87}, "wavenumbers_cm-1": "41 43 62 112 150 151 854 876 879 932 936 2147 2166 2170 2178", "to_the_nearest_spectators_Å": ["H3–H(l) 2.44", "H2–H(l) 2.75", "Si1–H(l) 3.43"], "structure_Å": "Si1 0.00 0.00 3.63; H2 0.64 1.30 3.29; H3 0.64 -1.09 2.83; H4 -1.46 0.05 3.35; H5 0.21 -0.28 5.09; H(l) 2.90 -1.55 2.05; H(l) 3.13 2.35 2.79; H(l) -1.21 -2.95 2.36"}, "notes": ["Some of the clean face's values are from a cell of another width."], "doubts": ["Some of these results are doubtful; see the notes after them."], "notes_on_the_results": {"doubts": ["In rev-vdW-DF2 1 of 5 starts of SiH4* didn't stay as they were. The lowest of those became SiH3* + H*, 0.47 eV below the given state, which may be short-lived."]}, "run_times": ["a search for a fragment's layers with the learned potential PET-MAD (200 atoms): 2,948 s on 16 vCPUs (AMD EPYC).", "anneals by molecular dynamics, and relaxations with a learned potential, and not DFT (168 atoms): 89 s on one shared H100.", "relaxations with a learned potential, and not DFT, 2 runs (168 to 173 atoms): 2 to 3 s each on one shared H100.", "rev-vdW-DF2 relaxation of a slab in our DFT code, 9 runs (168 to 173 atoms): 301 to 1,900 s each on 16 vCPUs (AMD EPYC, Intel Xeon).", "rev-vdW-DF2 single point on a slab in our DFT code, with a search for lower electronic states, 3 runs (168 to 173 atoms): 46 to 2,685 s each on 16 vCPUs (AMD EPYC, Intel Xeon).", "a search for a fragment's poses with the learned potential PET-MAD (125 atoms): 537 s on 16 vCPUs (Intel Xeon).", "a search for a fragment's poses among spectators with the learned potential PET-MAD (173 atoms): 1,290 s on 16 vCPUs (Intel Xeon).", "r²SCAN+rVV10 single point on a slab in our DFT code, with a search for lower electronic states, 2 runs (168 to 173 atoms): 475 to 536 s each on 16 vCPUs (AMD EPYC, Intel Xeon).", "optB88-vdW single point on a slab in our DFT code, with a search for lower electronic states, 2 runs (168 to 173 atoms): 124 to 131 s each on 16 vCPUs (AMD EPYC, Intel Xeon).", "RPBE single point on a slab in our DFT code, with a search for lower electronic states, 2 runs (168 to 173 atoms): 74 to 120 s each on 16 vCPUs (AMD EPYC).", "rev-vdW-DF2 force constants of an adsorbate by finite differences in our DFT code (173 atoms): 1,200 s on 16 vCPUs (Intel Xeon)."]}